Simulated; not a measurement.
{"formula": "MgZnSi2P4", "space_group": "I-4", "property": "phonon spectrum", "method": {"name": "harmonic phonons by finite displacements in r²SCAN", "program": "The DFT code for the forces and phonopy 4.13 for the interpolation, with our own scripts for the force constants and sums", "known_error": "In our tests of r²SCAN on insulators without moments, the highest optical frequency at Γ, without any longitudinal shift, was typically 1.3% from the measured one (91 crystals) and the entropy at 298 K 1.2% (62), with nine in ten within about 6 and 4%, but one soft polar mode was 30% too low."}, "notes": ["The force constants are from frozen waves at 4 distinct wavevectors, on a superlattice that is at least 11 Å across.", "The LO–TO splitting is from Born charges and ε∞ found by perturbation theory with r²SCAN.", "The optical frequencies at Γ are without the shift of the longitudinal modes.", "The sums over the modes are given whether or not the crystal survives to each temperature, and leave out anharmonicity and thermal expansion.", "An instability between the calculated wavevectors could be missed, as could a weak one to a uniform strain.", "The Debye temperature is that of a Debye spectrum with the same mean frequency, and can lie far from the usual one, which rests on the sound waves.", "The dispersion's lines are in the reciprocal axes of the conventional cell, and run from Γ up to the wave that doubles the primitive cell. A point with * is interpolated, which is least sure for the lowest branches, and can make a real mode imaginary. At ζ = 0 the longitudinal modes have their shift for that direction.", "Wavevectors q are in the reciprocal axes of the conventional cell.", "The remaining notes are on the crystal's structure and ground state.", "The gap in r²SCAN is typically 20 to 30% too narrow, by our tests."], "values": {"has_imaginary_modes": false, "highest_frequency_cm-1": 512, "optical_frequencies_at_gamma_cm-1": [114, 114, 134, 178, 196, 196, 268, 268, 305, 319, 328, 362, 362, 382, 385, 449, 453, 453, 480, 481, 481], "highest_longitudinal_frequency_at_gamma_cm-1": 512, "frequencies_at_zone_boundary_cm-1": {"q = (1/2, 1/2, 0)": [87, 89, 93, 106, 116, 128, 163, 184, 228, 251, 268, 303, 305, 349, 351, 366, 379, 393, 457, 465, 468, 479, 485, 486], "q = (0, 0, 1)": [89, 89, 107, 121, 121, 141, 156, 156, 211, 226, 273, 273, 309, 354, 370, 370, 373, 388, 467, 467, 474, 489, 489, 498], "q = (1/2, 0, 1/2)": [90, 105, 110, 116, 144, 162, 180, 196, 215, 220, 257, 268, 308, 330, 345, 361, 384, 401, 439, 465, 471, 479, 492, 497]}, "dispersion_cm-1": {"(ζ, 0, 0)": {"ζ = 0": [0, 0, 0, 114, 114, 134, 178, 196, 197, 268, 272, 305, 319, 328, 362, 368, 382, 385, 449, 453, 455, 480, 481, 512], "ζ = 1/4*": [61, 65, 92, 117, 126, 136, 170, 194, 198, 252, 264, 301, 318, 327, 353, 366, 383, 387, 444, 457, 461, 477, 487, 509], "ζ = 1/2*": [92, 102, 108, 123, 146, 161, 173, 193, 202, 232, 256, 274, 305, 331, 344, 356, 387, 403, 441, 464, 471, 478, 488, 501], "ζ = 3/4*": [94, 101, 105, 126, 135, 149, 160, 170, 221, 233, 260, 268, 308, 335, 351, 362, 390, 398, 457, 470, 475, 482, 490, 494], "ζ = 1": [89, 89, 107, 121, 121, 141, 156, 156, 211, 226, 273, 273, 309, 354, 370, 370, 373, 388, 467, 467, 474, 489, 489, 498]}, "(ζ, ζ, 0)": {"ζ = 0": [0, 0, 0, 114, 114, 134, 178, 196, 197, 268, 272, 305, 319, 328, 362, 368, 382, 385, 449, 453, 455, 480, 481, 512], "ζ = 1/8*": [41, 48, 71, 113, 121, 134, 172, 195, 197, 259, 268, 305, 321, 326, 361, 365, 381, 387, 447, 455, 458, 480, 482, 510], "ζ = 1/4*": [73, 87, 106, 115, 129, 140, 165, 182, 197, 248, 266, 300, 319, 332, 351, 366, 382, 390, 446, 458, 464, 480, 484, 502], "ζ = 3/8*": [89, 95, 102, 109, 127, 137, 152, 188, 207, 253, 267, 300, 311, 342, 350, 367, 381, 392, 451, 462, 467, 481, 485, 490], "ζ = 1/2": [87, 89, 93, 106, 116, 128, 163, 184, 228, 251, 268, 303, 305, 349, 351, 366, 379, 393, 457, 465, 468, 479, 485, 486]}, "(0, 0, ζ)": {"ζ = 0": [0, 0, 0, 114, 114, 134, 178, 196, 196, 268, 268, 305, 325, 328, 362, 362, 382, 397, 450, 453, 453, 481, 481, 506], "ζ = 1/4*": [30, 30, 52, 114, 114, 134, 173, 190, 190, 270, 270, 306, 316, 333, 364, 364, 373, 402, 454, 455, 455, 482, 482, 505], "ζ = 1/2*": [59, 59, 95, 115, 115, 137, 163, 177, 177, 272, 272, 294, 307, 343, 365, 367, 367, 402, 460, 460, 462, 484, 484, 503], "ζ = 3/4*": [81, 81, 107, 117, 117, 144, 164, 164, 176, 260, 273, 273, 308, 352, 366, 369, 369, 395, 465, 465, 470, 488, 488, 500], "ζ = 1": [89, 89, 107, 121, 121, 141, 156, 156, 211, 226, 273, 273, 309, 354, 370, 370, 373, 388, 467, 467, 474, 489, 489, 498]}}, "density_of_states": {"bin_width_cm-1": 40, "percent_of_modes": [0, 2, 14, 10, 9, 3, 9, 7, 9, 10, 2, 14, 11]}, "mean_frequency_cm-1": 292, "mean_frequency_by_element_cm-1": {"Mg": 265, "Zn": 142, "Si": 353, "P": 305}, "debye_temperature_of_the_mean_frequency_K": 560, "widest_gap_cm-1": 34, "branch_groups": [{"branches": 18, "range_cm-1": [0, 405], "kinetic_energy_percent": {"P": 52, "Zn": 17, "Mg": 16, "Si": 15}}, {"branches": 6, "range_cm-1": [439, 512], "kinetic_energy_percent": {"Si": 56, "P": 44}}], "zero_point_energy_meV_per_atom": 54.3, "vibrational_free_energy_meV_per_atom": {"50 K": 54, "100 K": 52, "200 K": 42, "298 K": 23, "600 K": -74, "1000 K": -260}, "vibrational_entropy_J_per_K_mol_atoms": {"50 K": 1.4, "100 K": 5.7, "200 K": 14.8, "298 K": 22.4, "600 K": 38.2, "1000 K": 50.5}, "isochoric_heat_capacity_J_per_K_mol_atoms": {"50 K": 3.5, "100 K": 9.2, "200 K": 17.2, "298 K": 20.7, "600 K": 23.8, "1000 K": 24.5}, "isochoric_specific_heat_at_298_K_J_per_g_K": 0.615, "mean_on_site_force_constant_N_per_m": {"Mg": 120, "Zn": 100, "Si": 242, "P": 199}, "rms_displacement_along_one_axis_at_298_K_Å": {"Mg": 0.101, "Zn": 0.099, "Si": 0.079, "P": 0.083}, "rms_displacement_along_one_axis_at_0_K_Å": {"Mg": 0.058, "Zn": 0.047, "Si": 0.048, "P": 0.048}, "rms_displacement_by_axis_at_298_K_Å": {"Mg": {"c": 0.108, "perpendicular to c": 0.097}, "Zn": {"c": 0.101, "perpendicular to c": 0.097}, "Si": {"c": 0.078, "perpendicular to c": 0.08}, "P": {"c": 0.085, "perpendicular to c": 0.082}}}, "structure": {"cell": {"a": 5.525, "c": 10.435}, "sites": [["Mg", "2a", 0, 0, 0], ["Zn", "2c", 0, 0.5, 0.25], ["Si", "2b", 0, 0, 0.5], ["Si", "2d", 0, 0.5, 0.75], ["P", "8g", 0.2201, 0.2413, 0.6289]], "relaxed_in": "r²SCAN", "starting_structure": "a calculated one from the Open Quantum Materials Database"}, "ground_state": {"method": "r²SCAN", "program": "dft", "energy_above_hull_meV_per_atom": 16, "magnetic_order": "none"}, "notes_on_the_results": {"notes": ["The zone's boundary is listed only where a wave doubles the cell. The softest mode there has 62% of its kinetic energy on Zn and 28% on P, and moves the atoms mostly perpendicular to c. Zn moves furthest."]}, "run_times": {"this_property": ["r²SCAN single point, 15 runs (8 atoms, 128 k-points): 11 to 29 s each on 4 vCPUs (AMD EPYC), summing to 5.7 min.", "r²SCAN single point, 44 runs (16 atoms, 64 k-points): 9 to 16 s each on 16 vCPUs (AMD EPYC), summing to 8.4 min.", "r²SCAN DFPT permittivity and Born charges with their ground state (8 atoms, 5×5×5 k-mesh, further k-points of its own for the field's response): 15 s on 16 vCPUs (AMD EPYC).", "phonopy, phonon spectrum and thermal properties from given force constants (8 atoms): 3 s on 4 vCPUs (AMD EPYC).", "phonopy, phonon density of states from given force constants (8 atoms): 3 s on 4 vCPUs (AMD EPYC).", "phonopy, phonon dispersion from given force constants (8 atoms): 2 s on 4 vCPUs (AMD EPYC).", "Together these used 2.7 vCPU-hours."]}}